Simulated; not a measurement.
{"formula": "CsF", "space_group": "Pm-3m", "property": "band gap", "method": {"name": "HSE06, without phonons or spin–orbit coupling, but for the values that name the coupling", "program": "dft"}, "notes": ["The remaining notes are on the crystal's structure and ground state.", "A real form can lie above another if it is made at high pressure or temperature. DFT can also misrank two forms, as r²SCAN puts rutile above anatase, and hcp Co above bcc."], "structure": {"cell": {"a": 3.635}, "sites": [["Cs", "1a", 0, 0, 0], ["F", "1b", 0.5, 0.5, 0.5]], "relaxed_in": "r²SCAN", "starting_structure": "a calculated one from the Materials Project"}, "values": {"band_gap_eV": 7.99, "gap_type": "direct", "valence_top_at": "Γ", "conduction_bottom_at": "Γ", "least_direct_gap_eV": 7.99, "band_gap_with_spin_orbit_eV": 7.93}, "measured": ["Measured on CsF (rocksalt, Fm-3m): band gap 9.9 eV.", "Measured on CsF (Fm-3m): band gap 9.8 eV (single crystal, direct)."], "ground_state": {"method": "r²SCAN", "program": "dft", "energy_above_hull_meV_per_atom": 72, "band_gap_eV": 6.75, "magnetic_order": "none"}, "notes_on_the_results": {"notes": ["The gap with spin–orbit coupling is HSE06's, less the 0.06 eV that the coupling takes from the gap in r²SCAN on this structure.", "The remaining notes are on the crystal's structure and ground state.", "The crystal lies 72 meV per atom above another structure of this formula, a measured one (COD 9008621) in space group Fm-3m."], "on_the_method": {"known_error": "In our tests on 19 halides to which it gave over 6 eV, HSE06 was 2 eV narrower than the measured gap on average."}}, "run_times": {"this_property": ["HSE06 single point with band energies (2 atoms, 5×5×5 k-mesh, bands at 4 k-points): 4 s on 16 vCPUs (AMD EPYC).", "r²SCAN+SOC single point with band energies (2 atoms, 256 k-points, with a search for the band edges over many further k-points): 5 s on 4 vCPUs (AMD EPYC).", "Together these used 84 vCPU-seconds.", "Of these, the runs added for a study of the band edges with spin–orbit coupling (methods run: r²SCAN+SOC) used 20 vCPU-seconds.", "A calculation may also rest on runs that weren't added for it."]}}